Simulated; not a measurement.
{"formula": "CaLaFeSbO6", "space_group": "P1", "property": "altermagnetism and spin splitting", "method": {"name": "r²SCAN+U (U = 2.5 eV on Fe)", "program": "dft", "known_error": "Its classing of a given order agreed with a second analysis for all 137 antiferromagnets in our tests, so it is as sure as the calculated order and structure."}, "notes": ["The values leave out spin–orbit coupling.", "The remaining notes are on the crystal's structure and ground state.", "In our tests on oxides, the gap in r²SCAN with a U missed measured ones by 0.5 eV on average, and was about as often too wide as too narrow.", "r²SCAN+U can choose the wrong magnetic order, or give one to a crystal that really has none."], "values": {"is_altermagnet": false, "largest_spin_moment_within_a_sphere_μB": 3.43}, "structure": {"cell": {"a": 5.555, "b": 5.691, "c": 8.011, "alpha": 90.35, "beta": 90.38, "gamma": 91.66}, "sites": [["Ca", "1a", 0, 0, 0], ["Ca", "1a", 0.4909, 0.3951, 0.4963], ["La", "1a", 0.0164, 0.903, 0.4952], ["La", "1a", 0.5282, 0.4922, 0.9955], ["Fe", "1a", 0.0116, 0.4474, 0.2477], ["Fe", "1a", 0.5119, 0.9473, 0.7467], ["Sb", "1a", 0.0128, 0.4461, 0.7458], ["Sb", "1a", 0.5088, 0.9494, 0.245], ["O", "1a", 0.1054, 0.411, 0.9843], ["O", "1a", 0.208, 0.1707, 0.6902], ["O", "1a", 0.2272, 0.1438, 0.2922], ["O", "1a", 0.305, 0.6474, 0.6974], ["O", "1a", 0.3141, 0.6569, 0.2977], ["O", "1a", 0.4106, 0.9192, 0.0079], ["O", "1a", 0.5991, 0.9827, 0.4839], ["O", "1a", 0.7108, 0.2373, 0.1976], ["O", "1a", 0.7257, 0.2396, 0.7941], ["O", "1a", 0.7947, 0.7578, 0.1978], ["O", "1a", 0.8252, 0.7278, 0.8039], ["O", "1a", 0.908, 0.4774, 0.5096]], "relaxed_in": "r²SCAN+U (U = 2.5 eV on Fe)", "starting_structure": "a calculated one from the Materials Project"}, "ground_state": {"method": "r²SCAN+U", "program": "dft", "energy_above_hull_meV_per_atom": 21, "magnetic_order": "antiferromagnetic"}, "notes_on_the_results": {"notes": ["In the calculated order, spins are opposed in all of the Fe1–Fe1 pairs at 5.56 Å and in all of the Fe2–Fe2 pairs at 5.56 Å. An element's sites are numbered as they come in the structure. The real crystal's pattern can be another.", "It isn't an altermagnet, since a translation takes one spin's atoms to the other's, which makes the two spins' bands the same at every k-point. None of the orders that were searched is one."]}}